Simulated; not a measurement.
{"formula": "Ti(PO4)F", "space_group": "C2/c", "property": "lattice thermal conductivity", "of": {"temperature_K": 300}, "method": {"name": "the phonons' Boltzmann equation with three-phonon, four-phonon and isotope scattering, and wave-like tunnelling between branches, on forces from r²SCAN", "program": "The DFT code, phono3py 4.13 and FourPhonon 1.3, with our own scripts for the force constants", "known_error": "In our test of r²SCAN near 300 K on 44 crystals that are bonded in three dimensions, it lay typically 13% above single crystals' measured values and 50% above polycrystals', and one in ten was off by a factor of 2."}, "notes": ["The crystal is taken as perfectly ordered, and any mixing of its elements on one kind of site, as in a solid solution, would usually lower the conductivity, and greatly if their masses differ widely.", "The conductivity is a mean over directions, for the perfect lattice as it is at 0 K, whether or not that survives to this temperature.", "The force constants were fitted to the forces in 100 randomly displaced supercells, with Born charges found by perturbation theory with r²SCAN.", "The strongest bonds set the cubic forces' share, which says little of a loosely held atom.", "The carriers' medians are weighted by the heat that each mode carries, and that of the free path needn't be the product of the other two. These medians follow whichever modes still carry the heat, so more scattering can raise them.", "The carriers' speed along a direction is only its part that way, and the figures that name no direction are of the mean.", "Branches are counted from the lowest at each wavevector.", "The phonons' mesh has 490 wavevectors, and a listed mode's share of the heat is that of all its equivalent wavevectors together. The modes nearest Γ also stand for the longer waves that the mesh misses, so their shares, and those of the lowest frequencies, depend on the mesh.", "Tunnelling between branches is in the conductivity, and is left out of the shares of the heat and of the medians.", "An element's sites are numbered in the order in which the structure lists them.", "Wavevectors q are in the reciprocal axes of the conventional cell.", "The remaining notes are on the crystal's structure and ground state.", "In a wide-gap oxide of Ti, V, Nb, Ta, Mo or W, the gap in r²SCAN is typically 0 to 15% below the measured edge of absorption, by our tests."], "values": {"conductivity_W_per_m_K": 7.3, "conductivity_by_axis_W_per_m_K": {"a": 10, "b": 3.6, "c": 8.6}, "principal_conductivities_W_per_m_K": [3.6, 8.2, 10], "isotopically_pure_conductivity_W_per_m_K": 7.3, "conductivity_in_100_nm_grains_W_per_m_K": 5.5, "conductivity_by_axis_within_one_100_nm_grain_W_per_m_K": {"a": 7.3, "b": 2.8, "c": 6.5}, "frequency_below_which_heat_is_carried_in_100_nm_grains_cm-1": {"50%": 97, "90%": 328}, "percent_of_heat_by_the_lowest_three_branches_in_100_nm_grains": 61, "lattice_thermal_diffusivity_mm2_per_s": 3.1, "isochoric_heat_capacity_MJ_per_m3_K": 2.32, "heat_carriers": {"median_free_path_nm": 21, "median_speed_km_per_s": 3.7, "median_lifetime_ps": 5.5, "percent_of_heat_capacity_that_carries_half_the_heat": 1.4}, "heat_carriers_along_the_best_direction": {"median_speed_km_per_s": 3.6, "median_lifetime_ps": 5.6, "percent_of_heat_capacity_that_carries_half_the_heat": 0.61}, "heat_carriers_along_the_worst_direction": {"median_speed_km_per_s": 2.0, "median_lifetime_ps": 4.5, "percent_of_heat_capacity_that_carries_half_the_heat": 0.98}, "frequency_below_which_heat_is_carried_cm-1": {"50%": 85, "90%": 289}, "percent_of_heat_by_frequency_cm-1": {"0 to 50": 20, "50 to 100": 43, "100 to 150": 13, "150 to 200": 7, "200 to 250": 4, "250 to 300": 3, "300 to 350": 3, "350 to 400": 2, "over 400": 4}, "percent_of_heat_by_branch": {"1": 23, "2": 28, "3": 20, "4": 4, "5": 4, "6": 2, "7 to 42": 20}, "modes_that_carry_the_most_heat": [{"branch": 1, "at": "q = (1/5, 0, −1/7)", "equivalent_wavevectors": 2, "frequency_cm-1": 38, "speed_km_per_s": 5.4, "lifetime_ps": 30, "percent_of_heat": 2.9}, {"branch": 2, "at": "q = (0, 1/7, 1/7)", "equivalent_wavevectors": 4, "frequency_cm-1": 51, "speed_km_per_s": 6.7, "lifetime_ps": 15, "percent_of_heat": 2.8}, {"branch": 2, "at": "q = (0, 0, 1/7)", "equivalent_wavevectors": 2, "frequency_cm-1": 42, "speed_km_per_s": 6.8, "lifetime_ps": 24, "percent_of_heat": 2.8}, {"branch": 3, "at": "q = (1/5, 0, −1/7)", "equivalent_wavevectors": 2, "frequency_cm-1": 95, "speed_km_per_s": 9.0, "lifetime_ps": 9.2, "percent_of_heat": 2.4}, {"branch": 2, "at": "q = (1/5, 1/7, −1/7)", "equivalent_wavevectors": 4, "frequency_cm-1": 47, "speed_km_per_s": 4.2, "lifetime_ps": 21, "percent_of_heat": 1.9}, {"branch": 3, "at": "q = (1/5, 0, 0)", "equivalent_wavevectors": 2, "frequency_cm-1": 80, "speed_km_per_s": 7.3, "lifetime_ps": 10, "percent_of_heat": 1.6}, {"branch": 1, "at": "q = (1/5, 1/7, −1/7)", "equivalent_wavevectors": 4, "frequency_cm-1": 38, "speed_km_per_s": 3.7, "lifetime_ps": 23, "percent_of_heat": 1.6}, {"branch": 3, "at": "q = (0, 1/7, 1/7)", "equivalent_wavevectors": 4, "frequency_cm-1": 57, "speed_km_per_s": 6.0, "lifetime_ps": 10.0, "percent_of_heat": 1.6}], "heat_capacity_weighted_anharmonic_linewidth_percent_of_frequency": 1.9, "cubic_forces_at_classical_thermal_displacements_percent_of_harmonic": 13, "four_phonon_percent_of_heat_carrying_phonons_scattering": 11, "tunnelling_percent_of_conductivity": 7}, "structure": {"cell": {"a": 7.334, "b": 7.123, "c": 7.317, "beta": 118.73}, "sites": [["Ti", "4c", 0.25, 0.25, 0], ["P", "4e", 0, 0.1286, 0.25], ["O", "8f", 0.1034, 0.2538, 0.1567], ["O", "8f", 0.1644, -0.0027, 0.9199], ["F", "4e", 0, 0.6685, 0.25]], "relaxed_in": "r²SCAN", "starting_structure": "a calculated one from the Materials Project"}, "ground_state": {"method": "r²SCAN", "program": "dft", "energy_above_hull_meV_per_atom": 0, "magnetic_order": "none"}, "notes_on_the_results": {"notes": ["The direction of the lowest principal value lies along b.", "The conductivity would be 13% higher without four-phonon scattering, and 1% lower in the relaxation-time approximation.", "Our own correction for the longest sound waves, which phono3py's mesh samples poorly, gives 13% of the conductivity.", "The grains' walls are taken to scatter every phonon. The conductivity in grains includes 0.50 W/(m K) of tunnelling, which was calculated again with the walls' scattering added to the modes' widths. The values by axis within one grain include tunnelling.", "Tunnelling isn't calculated again for the mean values without four-phonon scattering and with one isotope of each element, but is held at 0.49 W/(m K).", "By the fitted force constants, the lowest optical mode at Γ is 100 cm⁻¹, with 78% of its kinetic energy on O (45% on O2 and 34% on O1), 11% on P and 10% on F; and the lowest mode of the waves that double the cell, at q = (1/2, 1/2, 1/2), is 57 cm⁻¹, with 45% of its kinetic energy on Ti, 35% on O (20% on O2 and 15% on O1) and 12% on F. A mode can be low because its atoms are heavy, so these shares needn't show which atom is held most loosely.", "A separate calculation of its harmonic spectrum, by frozen waves, found no imaginary mode at its own wavevectors."]}, "run_times": {"this_property": ["Drawing of randomly displaced supercells: 2 s on 4 vCPUs (AMD EPYC).", "r²SCAN single point, 38 runs: from 13 s (42 atoms, 2×2×2 k-mesh) to 25 s (42 atoms, 12 k-points) on 4 vCPUs (AMD EPYC), summing to 12 min.", "r²SCAN single point, 66 runs: from 7 s to 17 s (both of those: 70 atoms, 2×2×2 k-mesh) on 16 vCPUs (AMD EPYC), summing to 12 min.", "r²SCAN DFPT permittivity and Born charges with their ground state (14 atoms, 60 k-points, further k-points of its own for the field's response): 17 s on 16 vCPUs (AMD EPYC).", "phono3py and FourPhonon, phonon Boltzmann transport with three-phonon scattering and randomly sampled four-phonon processes, after a fit of force constants to given forces (14 atoms, 490 three-phonon q-points): 5.1 min on 16 vCPUs (AMD EPYC).", "Together these used 5.6 vCPU-hours."]}}